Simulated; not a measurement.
{"formula": "Cs3AcV2O8", "space_group": "P-3m1", "property": "effective masses", "method": {"name": "r²SCAN without spin–orbit coupling or phonons, as the bare bands' conductivity masses, averaged over each edge's carriers at 300 K", "program": "The DFT code and BoltzTraP2 26.3.1"}, "notes": ["A carrier's mass is the harmonic mean over directions.", "The distance to the next band is the least at one k-point, among the states within 0.1 eV of the edge.", "Spin–orbit coupling on its heavy atoms can change the masses markedly.", "The remaining notes are on the crystal's structure and ground state.", "In a chromate or an alkali metal's vanadate, the gap in r²SCAN can be too wide, as four were by 15 to 23% in our tests."], "caution": "Some of these results are doubtful; see the notes after them.", "structure": {"cell": {"a": 6.329, "c": 8.412}, "sites": [["Cs", "1a", 0, 0, 0], ["Cs", "2d", "1/3", "2/3", 0.2826], ["Ac", "1b", 0, 0, 0.5], ["V", "2d", "1/3", "2/3", 0.7427], ["O", "2d", "1/3", "2/3", 0.9394], ["O", "6i", 0.1836, 0.8164, 0.6746]], "relaxed_in": "r²SCAN", "starting_structure": "a calculated one from the Alexandria database"}, "values": {"electron_mass_mₑ": 1.5, "electron_masses_by_direction_mₑ": {"in the ab plane": 1.3, "along c": 2.2}, "electron_density_of_states_mass_mₑ": 2.3, "effective_density_of_conduction_states_at_300_K_per_cm3": 8.7e+19, "conduction_bottom_at": "Γ", "distance_to_the_next_conduction_band_eV": 0.0, "hole_mass_mₑ": 8.8, "hole_masses_by_direction_mₑ": {"in the ab plane": 8.7, "along c": 9.1}, "hole_density_of_states_mass_mₑ": 21, "effective_density_of_valence_states_at_300_K_per_cm3": 2.4e+21, "valence_top_at": "M", "distance_to_the_next_valence_band_eV": 0.0}, "ground_state": {"method": "r²SCAN", "program": "dft", "energy_above_hull_meV_per_atom": 0, "magnetic_order": "none"}, "notes_on_the_results": {"notes": ["Two bands meet at the conduction bottom, to within 5 meV.", "The valence band comes within 0.02 eV of its top at Γ too."], "on_the_method": {"known_error": "We have no test on bands as narrow as its holes', whose masses depend strongly on the functional, and whose real carriers often hop as small polarons, while in our tests the electrons' masses of 12 semiconductors were 8% off HSE06's."}}, "run_times": {"this_property": ["r²SCAN single point with band energies, 3 runs (14 atoms, 36 k-points): from 17 s (bands at 1 k-point) to 30 s (bands at 31 k-points) on 4 vCPUs (Intel Xeon), summing to 70 s.", "r²SCAN single point with band energies, 3 runs (14 atoms, 36 k-points): from 10 s (bands at 194 k-points) to 48 s (bands at 320 k-points) on 16 vCPUs, summing to 83 s.", "BoltzTraP2, band interpolation and Boltzmann transport (14 atoms, 10 bands, 227 irreducible k-points): 5 s on 4 vCPUs (Intel Xeon).", "Together these used 27 vCPU-minutes."]}}